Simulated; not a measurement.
{"formula": "Nb2Si", "space_group": "P-62m", "property": "optical response and colour of a metal", "method": {"name": "r²SCAN", "program": "dft", "known_error": "In our tests on 21 metals, its reflectance near 633 nm missed the measured one by 4 percentage points in the median, but by 19 to 28 in copper, TiN and AuAl₂, and in an earlier test by 38 in VN."}, "notes": ["The spectrum is that of independent particles, without local fields or spin–orbit coupling. The free electrons' damping isn't calculated, but taken as 0.1 eV. The transitions between bands are smeared by 0.1 eV, and their lifetimes, which would smooth peaks and dips, are left out.", "A reflectance is a flat surface's at normal incidence, and the colour is that of its mirror reflection in daylight. They and ε are means over polarisations. The film is free-standing and has that mean ε, and the sunlight is AM1.5G. The sphere is far smaller than the wavelength, and a value for a range is a mean over photon energy. The dip is the lowest clear local minimum from 390 to 750 nm, and its place is only rough.", "The lowest plasmon is taken as the first energy at which ε₁ rises through zero with an ε₂ under 2, or under 5 if that zero is sharp. The strongest peak of energy loss can lie far higher. Over 8 eV ε₁ often grazes zero, so the plasmon can be many eV wide, and another zero could have counted. Its energy hasn't been tested against measurement."], "structure": {"cell": {"a": 7.068, "c": 3.424}, "sites": [["Nb", "3f", 0.4061, 0, 0], ["Nb", "3g", 0.7378, 0, 0.5], ["Si", "1a", 0, 0, 0], ["Si", "2d", "1/3", "2/3", 0.5]], "relaxed_in": "r²SCAN", "starting_structure": "a calculated one from the Open Quantum Materials Database"}, "values": {"unscreened_plasma_energy_of_free_electrons_eV": 2.91, "least_unscreened_plasma_energy_over_polarisations_eV": 2.41, "polarisation_of_plasmon_and_onset": "along c", "lowest_plasmon_eV": 20.05, "interband_onset_eV": null, "reflectance_percent": {"450 nm": 49, "550 nm": 61, "633 nm": 57, "650 nm": 57}, "permittivity_at_633_nm": {"ε1": 8.6, "ε2": 31}, "dip_in_reflectance": {"wavelength_nm": 420, "reflectance_percent": 47}, "interband_ε2": {"0.5 eV": 70, "0.75 eV": 42, "1 eV": 28, "1.25 eV": 25, "1.5 eV": 30, "2 eV": 31, "3 eV": 17, "5 eV": 12}, "colour_CIELAB": {"L*": 81, "a*": -5, "b*": 9, "C*": 10}, "sunlight_absorbed_by_an_opaque_piece_percent": 43, "daylight_through_a_10_nm_film_percent": 14, "width_of_hyperbolic_range_eV": 0.0, "absorption_of_a_small_sphere_in_water_um2_per_um3": {"400 to 700 nm": 11, "700 to 1350 nm": 4.0}, "mean_interband_ε2_from_800_to_2500_nm": 35}, "ground_state": {"method": "r²SCAN", "program": "dft", "energy_above_hull_meV_per_atom": 111, "magnetic_order": "none"}, "notes_on_the_results": {"notes": ["The free electrons' plasma energy is 2.91 eV (2.4 across c and 3.7 along c). The plasmon is given for light polarised along c, where the crystal conducts best. That polarisation's ε₁ first rises through zero at 1.11 eV, but with an ε₂ of 24 that is too damped to count as a plasmon. The lowest zero that is sharp, or has little loss, is the plasmon at 20.05 eV.", "Up to 8 eV, the mean ε₂ of the transitions between bands has local peaks of 32 at 2.1 eV and 20 at 3.6 eV. For light polarised along c, the ε₂ of the transitions between bands is already over 1 at 0.3 eV, the lowest energy that is looked at, so no onset is given. A clear window, in which it stays under 1 just above the plasmon, is looked for only where the plasmon lies under 5 eV.", "At 633 nm, depending on the polarisation, it reflects 57% across c and 59% along c, a contrast of 2 points.", "The absorption of a small sphere of it in water has no strong, clear peak between 0.5 and 5 eV, but rises to 45 μm² per μm³ by 5 eV. The sphere's plasmon needs ε₁ near −3.5 and a small ε₂.", "From 0.66 eV to 1.11 eV, ε₁ is negative for one polarisation and positive for another, and that is the widest of several such stretches. But to count as hyperbolic it has to be larger in size than ε₂ in both, and no such range is 0.05 eV wide. Within that stretch it comes nearest at 0.80 eV, where ε is 9.6 + 39i across c and −25 + 49i along c.", "The remaining notes are on the crystal's structure and ground state.", "Another structure of this formula, one built by analogy with a form of Ta₂Si, in space group I4/mcm, lies 86 meV per atom below the crystal."]}, "run_times": {"this_property": ["r²SCAN single point with independent-particle optics (9 atoms, 468 k-points, 122 bands, k·p interpolation between the k-points): 57 s on 4 vCPUs (AMD EPYC)."]}}